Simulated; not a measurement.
{"formula": "FeSb2S4", "space_group": "Pnma", "property": "sound speeds, the Debye temperature, and rough estimates of the thermal conductivity", "method": {"name": "Christoffel's equation for sound, starting from the crystal as relaxed in LAK", "program": "VASP 6.6.1", "in_general": "The elastic constants, from strained cells in the ground state's own method, give the speeds and the Debye temperature. Cahill's model gives the conductivity of a glass, and Slack's formula a rough one for the crystal, with no scattering calculated and the anharmonicity guessed from Poisson's ratio. In our test on 51 measured crystals, with r²SCAN's elastic constants, Slack's was typically off by a factor of 2.6, either way. The ground state's own program gives the stresses. Our own scripts fit the elastic constants to them, and apply the published formulas."}, "values": {"longitudinal_sound_speed_of_a_polycrystal_in_km/s": null, "shear_sound_speed_of_a_polycrystal_in_km/s": null, "Debye_mean_of_the_sound_speeds_in_km/s": null, "highest_sound_speed_in_any_direction_in_km/s": null, "lowest_sound_speed_in_any_direction_in_km/s": null, "acoustic_impedance_of_a_polycrystal_in_MRayl": null, "Debye_temperature_from_the_elastic_constants_in_K": null, "least_lattice_thermal_conductivity_at_300_K_by_Cahill's_model_in_W/(m_K)": null, "lattice_thermal_conductivity_at_300_K_by_Slack's_formula_in_W/(m_K)": null}, "structure": {"cell": {"a": 12.059, "b": 3.775, "c": 15.014}, "sites": [["Fe", "4c", 0.1802, 0.25, 0.1619], ["Sb", "4c", 0.036, 0.25, 0.628], ["Sb", "4c", 0.3502, 0.25, 0.444], ["S", "4c", 0.0707, 0.25, 0.3005], ["S", "4c", 0.1997, 0.25, 0.7228], ["S", "4c", 0.275, 0.25, 0.0008], ["S", "4c", 0.439, 0.25, 0.5929]], "relaxed_in": "LAK", "starting_structure": "a measured one from the Crystallography Open Database"}, "notes_on_the_results": {"notes": ["Sound, from the elastic constants by VASP's LAK: not settled, since a strained cell's calculation failed."]}, "run_times": {"this_calculation": ["The learned potential PET-OMat, finite-difference Hessian to precondition DFT's relaxation, 2 runs (28 atoms): 10 to 11 s each on 4 vCPUs (Intel Xeon).", "VASP, LAK relaxation in a fixed cell for the elastic constants (28 atoms, 108 k-points, spin-polarised, 19 steps): 8.6 h on 32 vCPUs (AMD EPYC).", "VASP, LAK relaxation in a fixed cell for the elastic constants, unfinished (28 atoms, 108 k-points, spin-polarised): 10 h on 32 vCPUs (AMD EPYC).", "Together these used 596 vCPU-hours."]}}